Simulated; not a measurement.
{"formula": "C14H19NO3S", "space_group": "P-1", "property": "orbital make-up of the electronic states", "method": {"name": "r²SCAN+rVV10, with Löwdin's projections of the states", "program": "our DFT code", "known_error": "In our tests on 61 crystals, our DFT code and VASP agreed within 0.05 eV on a centre and 1 point on a share nine times in ten, but another choice of orbitals often changes a share by 10 to 60% of itself, and typically moves a centre by 0.1 eV, or by 0.3 for an early metal's d and 0.7 for a metal's p."}, "notes": ["Our DFT code projects the states on free atoms' orbitals, made orthogonal by Löwdin's method, and our own script averages over energy, so counts and shares are approximate.", "A shell's centre is the mean energy of the middle 80% of its filled states, over all its element's atoms, and its marks are the means around their 10% and 90% points. Its count includes its share of the bonds, so a formally empty shell has one too.", "Energies are from the valence-band top, and states are counted down to −12 eV. A shell may have gaps between its marks, so its centre is a mean and needn't be a level. Weight in a distant band can pull a mark far out, and the centre too.", "The shares of the highest filled and the lowest empty state are means over any states that are degenerate with them. Those within 0.3 eV can differ, since a flatter band nearby can outweigh that state.", "The rest of the states lies in shells that aren't named, such as most elements' outer s, or in no orbital, as between the atoms.", "The remaining notes are on the crystal's structure and ground state.", "In a crystal of molecules, the gap in r²SCAN+rVV10 was typically 35 to 45% narrower than by G₀W₀ in our tests."], "caution": "Some of these results are doubtful; see the notes after them.", "structure": {"cell": {"a": 5.25, "b": 10.731, "c": 11.139, "alpha": 94.86, "beta": 90, "gamma": 91.59}, "sites": [["C", "2i", -0.0024, 0.1956, 0.4177], ["C", "2i", 0.0636, 0.9951, 0.7674], ["C", "2i", 0.0732, 0.6936, 0.0428], ["C", "2i", 0.1059, 0.095, 0.8696], ["C", "2i", 0.1158, 0.8179, 0.1179], ["C", "2i", 0.1223, 0.9966, 0.3211], ["C", "2i", 0.152, 0.093, 0.4132], ["C", "2i", 0.1911, 0.7949, 0.6687], ["C", "2i", 0.1877, 0.7765, 0.2406], ["C", "2i", 0.2201, 0.8903, 0.7608], ["C", "2i", 0.2386, 0.4909, 0.3511], ["C", "2i", 0.2851, 0.6122, 0.0849], ["C", "2i", 0.2947, 0.886, 0.3213], ["C", "2i", 0.4371, 0.2124, 0.1542], ["H", "2i", 0.024, 0.269, 0.4898], ["H", "2i", 0.0154, 0.7375, 0.2819], ["H", "2i", 0.0811, 0.7013, 0.9457], ["H", "2i", 0.1129, 0.3466, 0.9348], ["H", "2i", 0.0957, 0.5506, 0.3953], ["H", "2i", 0.1388, 0.0511, 0.953], ["H", "2i", 0.152, 0.434, 0.2755], ["H", "2i", 0.2174, 0.516, 0.0935], ["H", "2i", 0.2812, 0.1496, 0.854], ["H", "2i", 0.2824, 0.8679, 0.0836], ["H", "2i", 0.3125, 0.7148, 0.6633], ["H", "2i", 0.2955, 0.0863, 0.4822], ["H", "2i", 0.3215, 0.4315, 0.4148], ["H", "2i", 0.317, 0.8617, 0.4138], ["H", "2i", 0.3214, 0.1979, 0.0731], ["H", "2i", 0.3146, 0.2137, 0.2335], ["H", "2i", 0.4483, 0.6089, 0.0244], ["H", "2i", 0.455, 0.6991, 0.8452], ["H", "2i", 0.4848, 0.9124, 0.2902], ["O", "2i", 0.3352, 0.4919, 0.768], ["O", "2i", 0.3979, 0.891, 0.8498], ["O", "2i", 0.4196, 0.3333, 0.5979], ["N", "2i", 0.3659, 0.6754, 0.2039], ["S", "2i", 0.4877, 0.5873, 0.2995]], "relaxed_in": "r²SCAN+rVV10", "starting_structure": "a measured one from the Crystallography Open Database"}, "values": {"filled_shells": {"C 2p": {"electrons_per_atom": 2.9, "centre_eV": -5.28, "lower_mark_eV": -9.3, "upper_mark_eV": -1.9}, "H 1s": {"electrons_per_atom": 0.7, "centre_eV": -5.75, "lower_mark_eV": -10.0, "upper_mark_eV": -2.7}, "O 2p": {"electrons_per_atom": 4.6, "centre_eV": -4.32, "lower_mark_eV": -7.9, "upper_mark_eV": -2.4}, "N 2p": {"electrons_per_atom": 3.6, "centre_eV": -4.98, "lower_mark_eV": -10.9, "upper_mark_eV": -1.4}, "S 3p": {"electrons_per_atom": 1.4, "centre_eV": -7.61, "lower_mark_eV": -10.0, "upper_mark_eV": -5.1}}, "shares_within_0.3_eV_of_the_valence_band_top_percent": {"C 2p": 73, "O 2p": 21, "H 1s": 4, "the rest": 1}, "shares_within_0.3_eV_of_the_conduction_band_bottom_percent": {"C 2p": 84, "H 1s": 6, "O 2p": 1, "the rest": 8}, "shares_of_the_highest_filled_state_percent": {"C 2p": 74, "O 2p": 21, "H 1s": 4, "the rest": 1}, "shares_of_the_lowest_empty_state_percent": {"C 2p": 85, "H 1s": 6, "O 2p": 1, "the rest": 8}}, "ground_state": {"method": "r²SCAN+rVV10", "program": "our DFT code", "energy_above_hull_meV_per_atom": 169, "magnetic_order": "none"}, "notes_on_the_results": {"notes": ["What a shell has below the lowest energy that is counted, as in the 2s bands of N, O and F, is left out, so its count can be short. That limit may run through a band here, so the marks and centres of N 2p and S 3p may depend on it."]}, "run_times": {"this_property": ["Our DFT code, r²SCAN+rVV10 single point with density of states (76 atoms, 45 k-points, 330-point k-mesh for the density of states): 3.1 min on 16 vCPUs (AMD EPYC)."]}}